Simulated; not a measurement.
{"formula": "Ba3Al2N4", "space_group": "Pnna", "property": "relaxed structure and formation energy", "method": {"name": "r²SCAN", "program": "dft", "known_error": "On compounds other than oxides and halides in our tests, it missed measured formation enthalpies by 0.06 eV per atom and volumes by 1.6% on average. Its competing phases and elements may have used any of our builds. Put on one zero, their energies agreed within 0.13 meV per atom in nine of ten, but about one magnetic run in fifty ended in another state."}, "notes": ["A learned potential took the relaxation's first steps, and DFT finished it. No distortion of lower symmetry was looked for, except any that an order of spins or orbitals brings, so the crystal may be unstable against one.", "The hull is built from a list of measured and predicted phases of these elements, in the same method. Most of those were relaxed by a learned potential and then loosely by DFT, which in a few left the potential's cell as it was.", "A label such as Ba1 counts that element's sites, in the structure's order.", "The formation energy is relative to bcc Ba, fcc Al and N₂ molecules.", "The gap in r²SCAN is typically 20 to 30% too narrow, by our tests."], "structure": {"cell": {"a": 6.208, "b": 10.192, "c": 10.07}, "sites": [["Ba", "4c", 0.25, 0, 0.0925], ["Ba", "8e", 0.1174, 0.156, 0.4144], ["Al", "4c", 0.25, 0, 0.7682], ["Al", "4d", 0.6736, 0.25, 0.25], ["N", "8e", 0.0354, 0.0991, 0.6721], ["N", "8e", 0.1436, 0.6452, 0.633]], "relaxed_in": "r²SCAN", "before_relaxation": {"source": "a calculated one from the Materials Project", "space_group": "Pnna", "cell": {"a": 6.246, "b": 10.232, "c": 10.142}, "sites": [["Ba", "4c", 0.25, 0, 0.0919], ["Ba", "8e", 0.1163, 0.1552, 0.4137], ["Al", "4c", 0.25, 0, 0.7678], ["Al", "4d", 0.6741, 0.25, 0.25], ["N", "8e", 0.0365, 0.0993, 0.6728], ["N", "8e", 0.1442, 0.6449, 0.6345]]}}, "values": {"formation_energy_eV_per_atom": -1.123, "energy_above_hull_meV_per_atom": 0, "cohesive_energy_eV_per_atom": 4.73, "band_gap_eV": 2.03, "gap_is_direct": false, "least_direct_gap_eV": 2.12, "density_g_per_cm3": 5.44, "volume_Å3_per_atom": 17.7, "magnetic_order": "none", "dimensions_of_bonding": 3, "is_polar": false, "nearest_neighbours_Å": {"Al–N": 1.9, "Ba–N": 2.64}, "neighbours": {"Ba1": "6 N (2 at 2.79, 2 at 2.89 and 2 at 3.13 Å)", "Ba2": "6 N (4 at 2.64 to 2.90 and 2 at 3.27 to 3.34 Å) and 2 Al at 3.33 and 3.35 Å [1 more N at 3.76 Å]", "Al1": "4 N (2 at 1.90 and 2 at 1.93 Å) and 2 Al at 2.60 Å [AlN₄ tetrahedron, angles 95 to 120°]", "Al2": "4 N (2 at 1.93 and 2 at 1.95 Å) and 2 Al at 2.60 Å [AlN₄, with angles of 94, 109, 117 and 127°]", "N1": "2 Al at 1.93 Å (85° apart) and 4 Ba at 2.71 to 3.13 Å", "N2": "2 Al at 1.90 and 1.95 Å (85° apart) and 5 Ba (3 at 2.64 to 2.89 and 2 at 3.27 to 3.34 Å)"}, "shortest_distances_of_other_pairs_Å": {"Ba–Al": 3.27, "Ba–Ba": 3.55}, "lowest_mixture_of_other_formulas": [{"formula": "Ba12N7", "space_group": "P2/m", "share_of_atoms": 0.497, "formation_energy_eV_per_atom": -0.624, "structure_is_from": "our own calculations"}, {"formula": "AlN", "space_group": "P6_3mc", "share_of_atoms": 0.444, "formation_energy_eV_per_atom": -1.631, "structure_is_from": "the Materials Project"}, {"formula": "BaN2", "space_group": "C2/c", "share_of_atoms": 0.059, "formation_energy_eV_per_atom": -0.68, "structure_is_from": "the Materials Project"}], "energy_above_that_mixture_meV_per_atom": -48}, "measured": ["Measured: density 5.457 g/cm³ (orthorhombic, single crystal, calculated from lattice parameters)."], "notes_on_the_results": {"notes": ["Through its 6 N, Ba1 shares faces with 2 Ba, edges with 4 Ba and 3 Al, and corners with 8 Ba (Ba–N–Ba 114 to 154°) and 6 Al. Through its 6 N, Ba2 shares a face with 1 Ba, edges with 6 Ba and 3 Al, and corners with 6 Ba (Ba–N–Ba 114 to 154°) and 6 Al. Through its 4 N, Al1 shares edges with 5 Ba and 2 Al, and corners with 8 Ba. Through its 4 N, Al2 shares edges with 4 Ba and 2 Al, and corners with 10 Ba.", "Learned potentials relaxed some other structures of this formula and put them higher, and DFT didn't calculate them. The nearest is in space group C2/c, and is estimated to lie about 85 meV per atom higher.", "The relaxed crystal is itself among the listed phases, one from the Materials Project, and the Materials Project or the COD lists a sample in its space group.", "No moments survive from a start with parallel spins.", "The band gap is indirect, from a point near k = (0, 0, 0.33) to Γ. At their nearest, the two edges' k-points lie 0.21 Å⁻¹ apart. The least direct gap lies at a point near k = (0, 0, 0.11). Here k is in the reciprocal axes of the conventional cell."]}, "run_times": {"relaxation_and_ground_state": ["The learned potential PET-MAD, first guess at the structure, which DFT may not use (36 atoms): 14 s on 4 vCPUs (Intel Xeon).", "r²SCAN single point, 2 runs (36 atoms): 13 s (60 k-points) and 15 s (16 k-points, spin-polarised) on 16 vCPUs (AMD EPYC).", "r²SCAN relaxation (36 atoms, 16 k-points, 6 steps): 19 s on 16 vCPUs (AMD EPYC).", "r²SCAN single point with band energies, 2 runs (36 atoms, 16 k-points): 10 s (bands at 15 k-points) and 26 s (bands at 55 k-points) on 16 vCPUs (AMD EPYC).", "Together these used 23 vCPU-minutes."]}}